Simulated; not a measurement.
{"formula": "C8H9BrF3NO", "space_group": "P1", "property": "orbital make-up of the electronic states", "method": {"name": "r²SCAN+rVV10, with Löwdin's projections of the states", "program": "our DFT code", "known_error": "In our tests on 61 crystals, our DFT code and VASP agreed within 0.05 eV on a centre and 1 point on a share nine times in ten, but another choice of orbitals often changes a share by 10 to 60% of itself, and typically moves a centre by 0.1 eV, or by 0.3 for an early metal's d and 0.7 for a metal's p."}, "notes": ["Our DFT code projects the states on free atoms' orbitals, made orthogonal by Löwdin's method, and our own script averages over energy, so counts and shares are approximate.", "A shell's centre is the mean energy of the middle 80% of its filled states, over all its element's atoms, and its marks are the means around their 10% and 90% points. Its count includes its share of the bonds, so a formally empty shell has one too.", "Energies are from the valence-band top, and states are counted down to −12 eV. A shell may have gaps between its marks, so its centre is a mean and needn't be a level. Weight in a distant band can pull a mark far out, and the centre too.", "The shares of the highest filled and the lowest empty state are means over any states that are degenerate with them. Those within 0.3 eV can differ, since a flatter band nearby can outweigh that state.", "The rest of the states lies in shells that aren't named, such as most elements' outer s, or in no orbital, as between the atoms.", "These states are calculated without spin–orbit coupling, which would split Br 4p.", "The remaining notes are on the crystal's structure and ground state.", "In a crystal of molecules, the gap in r²SCAN+rVV10 was typically 35 to 45% narrower than by G₀W₀ in our tests."], "caution": "Some of these results are doubtful; see the notes after them.", "structure": {"cell": {"a": 4.954, "b": 7.467, "c": 13.318, "alpha": 102.26, "beta": 92.65, "gamma": 106.15}, "sites": [["C", "1a", 0, 0, 0], ["C", "1a", 0.0297, 0.9587, 0.4654], ["C", "1a", 0.0701, 0.3502, 0.3986], ["C", "1a", 0.1047, 0.4802, 0.3234], ["C", "1a", 0.174, 0.1399, 0.9664], ["C", "1a", 0.2308, 0.7697, 0.902], ["C", "1a", 0.2902, 0.9011, 0.8277], ["C", "1a", 0.3666, 0.113, 0.8847], ["C", "1a", 0.5399, 0.4031, 0.6808], ["C", "1a", 0.583, 0.2983, 0.7657], ["C", "1a", 0.6476, 0.2579, 0.2284], ["C", "1a", 0.7057, 0.1159, 0.262], ["C", "1a", 0.819, 0.4636, 0.2688], ["C", "1a", 0.8986, 0.8422, 0.5437], ["C", "1a", 0.9435, 0.1386, 0.3421], ["C", "1a", 0.9778, 0.7927, 0.9585], ["H", "1a", 0.1074, 0.0858, 0.304], ["H", "1a", 0.102, 0.8691, 0.7733], ["H", "1a", 0.1916, 0.6208, 0.8602], ["H", "1a", 0.2117, 0.6284, 0.364], ["H", "1a", 0.1634, 0.2426, 0.7866], ["H", "1a", 0.2718, 0.366, 0.4415], ["H", "1a", 0.2381, 0.4392, 0.2649], ["H", "1a", 0.4146, 0.805, 0.9593], ["H", "1a", 0.4623, 0.881, 0.7824], ["H", "1a", 0.4748, 0.2251, 0.1679], ["H", "1a", 0.5857, 0.1625, 0.921], ["H", "1a", 0.6455, 0.9978, 0.4333], ["H", "1a", 0.6996, 0.538, 0.3213], ["H", "1a", 0.7811, 0.7221, 0.9068], ["H", "1a", 0.8443, 0.5339, 0.2041], ["H", "1a", 0.9294, 0.3871, 0.455], ["H", "1a", 0.8744, 0.0358, 0.0616], ["H", "1a", 0.9579, 0.7219, 0.023], ["O", "1a", 0.2816, 0.9872, 0.4553], ["O", "1a", 0.8211, 0.2891, 0.7872], ["N", "1a", 0.3543, 0.2287, 0.8098], ["N", "1a", 0.8487, 0.0204, 0.4156], ["Br", "1a", 0.2113, 0.4018, 0.0306], ["Br", "1a", 0.4914, 0.8554, 0.1999], ["F", "1a", 0.0743, 0.753, 0.574], ["F", "1a", 0.2675, 0.3719, 0.648], ["F", "1a", 0.6696, 0.3475, 0.5994], ["F", "1a", 0.6513, 0.7094, 0.5033], ["F", "1a", 0.6556, 0.5937, 0.7165], ["F", "1a", 0.8475, 0.959, 0.6277]], "relaxed_in": "r²SCAN+rVV10", "starting_structure": "a measured one from the Crystallography Open Database"}, "values": {"filled_shells": {"C 2p": {"electrons_per_atom": 2.6, "centre_eV": -4.83, "lower_mark_eV": -9.5, "upper_mark_eV": -1.4}, "H 1s": {"electrons_per_atom": 0.7, "centre_eV": -4.94, "lower_mark_eV": -9.7, "upper_mark_eV": -1.9}, "O 2p": {"electrons_per_atom": 4.7, "centre_eV": -3.16, "lower_mark_eV": -6.7, "upper_mark_eV": -0.9}, "N 2p": {"electrons_per_atom": 3.7, "centre_eV": -5.49, "lower_mark_eV": -10.1, "upper_mark_eV": -0.8}, "Br 4p": {"electrons_per_atom": 5.1, "centre_eV": -1.93, "lower_mark_eV": -5.1, "upper_mark_eV": -0.4}, "F 2p": {"electrons_per_atom": 5.1, "centre_eV": -6.02, "lower_mark_eV": -9.5, "upper_mark_eV": -4.2}}, "shares_within_0.3_eV_of_the_valence_band_top_percent": {"C 2p": 56, "Br 4p": 30, "H 1s": 8, "O 2p": 3, "N 2p": 2, "the rest": 1}, "shares_within_0.3_eV_of_the_conduction_band_bottom_percent": {"C 2p": 49, "Br 4p": 11, "O 2p": 10, "N 2p": 8, "H 1s": 3, "F 2p": 3, "the rest": 16}, "shares_of_the_highest_filled_state_percent": {"C 2p": 51, "Br 4p": 37, "H 1s": 7, "O 2p": 2, "N 2p": 2, "the rest": 1}, "shares_of_the_lowest_empty_state_percent": {"C 2p": 43, "Br 4p": 21, "H 1s": 6, "O 2p": 2, "N 2p": 2, "the rest": 26}}, "ground_state": {"method": "r²SCAN+rVV10", "program": "our DFT code", "energy_above_hull_meV_per_atom": 280, "magnetic_order": "none"}, "notes_on_the_results": {"notes": ["What a shell has below the lowest energy that is counted, as in the 2s bands of N, O and F, is left out, so its count can be short. That limit may run through a band here, so the marks and centres of N 2p may depend on it.", "The remaining notes are on the crystal's structure and ground state.", "The crystal's relaxation moved far from the starting structure.", "Its volume ends 8% smaller than in the measured structure from which it began. The calculation leaves out thermal and zero-point expansion."]}, "run_times": {"this_property": ["Our DFT code, r²SCAN+rVV10 single point with density of states (46 atoms, 72 k-points, 480-point k-mesh for the density of states): 3.6 min on 16 vCPUs (AMD EPYC)."]}}